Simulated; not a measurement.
{"formula": "CuCdAlTe3", "space_group": "Cm", "property": "surface energy and band edges", "of": {"face": "(2 0 -1)", "terminations": ["half a plane of Cd, with Te at 1.60 Å beneath it as cut", "half a plane of Cd, with Te at 0.42 Å beneath it as cut"]}, "method": {"name": "r²SCAN+rVV10 on a slab", "program": "dft"}, "notes": ["The cut leaves half of one plane on each side, and a face that ends in a whole plane can have very different values.", "The cut breaks 6.4 Cd–Te (2.80 to 2.85 Å) and 3.2 Cu–Te (2.59 Å) bonds per nm², for the two new faces together.", "The slab's two sides differ, so its energy and stress are their means, and any pair of numbers is in the order of the terminations.", "The slab is bare and stoichiometric. A learned potential (PET-OMat) chose its cut.", "The values leave out spin–orbit coupling.", "The remaining notes are on the crystal's structure and ground state.", "r²SCAN+rVV10 puts Cu's and Ag's filled d levels too high, so such a compound's gap is typically 0.6 to 1.1 eV too narrow, and can close."], "caution": "Some of these results are doubtful; see the notes after them.", "structure": {"cell": {"a": 14.451, "b": 4.342, "c": 6.21, "beta": 115.33}, "sites": [["Cu", "2a", 0, 0, 0], ["Cd", "2a", 0.3326, 0, 0.3168], ["Al", "2a", 0.6598, 0, 0.6341], ["Te", "2a", 0.1513, 0, 0.8802], ["Te", "2a", 0.5046, 0, 0.2199], ["Te", "2a", 0.8347, 0, 0.606]], "relaxed_in": "r²SCAN+rVV10", "starting_structure": "a calculated one, made by putting other elements into a structure from the Materials Project or the Crystallography Open Database and relaxing it with the learned potential PET-OMat", "slab": {"atoms": 48, "thickness_A": 22.4, "surface_cell": {"a": 7.56, "b": 8.68, "gamma": 106.7}}}, "values": {"mean_surface_energy_J_per_m2": null, "ionisation_energy_eV": null, "electron_affinity_eV": null}, "ground_state": {"method": "r²SCAN+rVV10", "program": "dft", "energy_above_hull_meV_per_atom": 16, "magnetic_order": "none"}, "notes_on_the_results": {"notes": ["As cut, the slab has an electric field inside, from a polar cut or from charge that passes between its sides, and it wasn't relaxed. Another termination of this face needn't have one. Such a field tilts a slab's levels, and makes its energy depend on its thickness. So its figures are unreliable, and none is given as a value."], "on_the_method": {"known_error": "None applies, since it gives no value."}}, "run_times": {"this_property": ["The learned potential PET-OMat, first guess at the structure, which DFT may not use (6 atoms): 8 s on 4 vCPUs (Intel Xeon).", "The learned potential PET-OMat, screening and relaxations of candidate slabs, 5 runs (at most 128 atoms): from 33 s (1 face) to 3.1 min (14 faces) on 16 vCPUs, summing to 6.8 min.", "r²SCAN+rVV10 relaxation in a fixed cell (30 atoms, 8 k-points, cell with vacuum, 5 steps): 5 s on one H100 GPU.", "r²SCAN+rVV10 relaxation in a fixed cell (48 atoms, 8 k-points, cell with vacuum, 6 steps): 1.8 min on 16 vCPUs (AMD EPYC).", "r²SCAN+rVV10 single point, 20 runs: from 15 s (12 atoms, 96 k-points) to 3.9 min (48 atoms, 56 k-points, cell with vacuum) on 16 vCPUs (AMD EPYC), summing to 28 min.", "r²SCAN+rVV10 single point, 4 runs (6 atoms): from 26 s (168 k-points) to 33 s (210 k-points) on 4 vCPUs, summing to 2.0 min.", "r²SCAN+rVV10 single point with band energies (48 atoms, 15 k-points, bands at 17 k-points, cell with vacuum): 2.8 min on 16 vCPUs (AMD EPYC).", "r²SCAN+rVV10 single point with band energies, 2 runs (6 atoms, bands at 1 k-point): 10 s (72 k-points) and 15 s (135 k-points) on 4 vCPUs (AMD EPYC).", "HSE06 single point with band energies (6 atoms, 72 k-points, bands at 2 k-points): 18 s on 16 vCPUs (AMD EPYC).", "HSE06 single point (30 atoms, 6 k-points, cell with vacuum): 17 min on 16 vCPUs (AMD EPYC).", "Together these used 15 vCPU-hours and 5 s of an H100.", "These runs were for 7 cuts of its faces together."]}}